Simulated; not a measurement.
{"formula": "SiNF", "space_group": "Pmn2_1", "property": "spin–orbit splittings at the band edges", "method": {"name": "r²SCAN with spin–orbit coupling", "program": "dft", "known_error": "In our tests on 11 semiconductors with no atom heavier than tellurium, r²SCAN's split-off energies were typically 5% under the measured ones (in Carrier and Wei, arXiv:cond-mat/0403409), while its gaps are usually too narrow, and its spin splittings have had only one test against measurement (Sakano et al., arXiv:1205.3005)."}, "notes": ["The bands, and so the gap, were made self-consistent with spin–orbit coupling, with no atom moved.", "Coordinates of k are in the reciprocal axes of the conventional cell.", "The remaining notes are on the crystal's structure and ground state.", "The gap in r²SCAN+rVV10 is typically 20 to 30% too narrow, by our tests."], "caution": "The crystal's structure or ground state is in some doubt; see the notes after the results.", "structure": {"cell": {"a": 2.892, "b": 4.823, "c": 4.829}, "sites": [["Si", "2a", 0, 0.1114, 0], ["N", "2a", 0, 0.984, 0.3332], ["F", "2a", 0, 0.4399, 0.0243]], "relaxed_in": "r²SCAN+rVV10", "starting_structure": "a calculated one from the Alexandria database"}, "values": {"r²SCAN_gap_without_the_coupling_eV": 5.95, "r²SCAN_gap_with_the_coupling_eV": 5.95, "valence_top_at": "zone-boundary point k = (0, 0.5, 0)", "conduction_bottom_at": "zone-boundary point k = (0, 0.5, 0)", "valence_spin_splitting_meV": 0, "valence_spin_splitting_coefficient_α_eV_Å": "under 0.05", "conduction_spin_splitting_meV": 0, "conduction_spin_splitting_coefficient_α_eV_Å": "under 0.05"}, "ground_state": {"method": "r²SCAN+rVV10", "program": "dft", "energy_above_hull_meV_per_atom": 13, "magnetic_order": "none"}, "notes_on_the_results": {"notes": ["Without the coupling, neither edge is a threefold level that lies clear of the other bands, so no split-off energy is given.", "Spins at the valence edge: the band's two branches lie within 1 meV of each other. Near the zone-boundary point k = (0, 0.5, 0) they have no splitting that is linear in k, or one with a coefficient under 0.05 eV Å.", "Spins at the conduction edge: the band's two branches lie within 1 meV of each other. Near the zone-boundary point k = (0, 0.5, 0) they have no splitting that is linear in k, or one with a coefficient under 0.05 eV Å.", "The remaining notes are on the crystal's structure and ground state.", "The crystal lies 13 meV per atom above another structure of this formula, one from our own calculations in space group Pca2_1."]}, "run_times": {"this_property": ["r²SCAN single point, 2 runs (6 atoms): 4 s (128 k-points) and 9 s (576 k-points) on 4 vCPUs (Intel Xeon).", "r²SCAN single point with band energies, 2 runs (6 atoms, 128 k-points): 5 s (bands at 4 k-points) and 11 s (bands at 141 k-points) on 4 vCPUs (Intel Xeon).", "r²SCAN+SOC single point with band energies (6 atoms, 128 k-points, with a search for the band edges over many further k-points): 7 s on 16 vCPUs (AMD EPYC).", "Together these used 3.8 vCPU-minutes."]}}